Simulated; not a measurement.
{"formula": "La4IrPtAu2", "space_group": "P2/m", "property": "electric field gradients and quadrupole couplings", "method": {"name": "r²SCAN", "program": "dft", "known_error": "These runs use's own PAW data, which differ from the ground state's."}, "notes": ["The gradients are for atoms at rest. Vzz is the tensor's principal value of largest size. A coupling is the size of eQVzz/h, for the isotope's tabulated quadrupole moment Q (Stone, IAEA, INDC(NDS)-0833, 2021). A site's number counts its element's sites in the structure's order.", "Spin–orbit coupling is left out, which can move the gradients at and beside Ir, Pt and Au. In our tests it moved some heavy elements' by next to nothing, and Bi's in Bi₂Se₃ by over half.", "We haven't compared a gradient at Pt with measurement, so the known error doesn't cover it."], "caution": "Some of these results are doubtful; see the notes after them.", "structure": {"cell": {"a": 7.391, "b": 4.272, "c": 7.576, "beta": 109}, "sites": [["La", "2m", 0.2508, 0, 0.7741], ["La", "2n", 0.2348, 0.5, 0.2235], ["Ir", "1a", 0, 0, 0], ["Pt", "1e", 0.5, 0.5, 0], ["Au", "1f", 0, 0.5, 0.5], ["Au", "1g", 0.5, 0, 0.5]], "relaxed_in": "r²SCAN", "starting_structure": "a calculated one from the Alexandria database"}, "values": {"sites": {"La1": {"Vzz_1e21_V_per_m2": 0.43, "asymmetry": 0.48, "isotope": "139La", "quadrupole_coupling_size_MHz": 2.14, "highest_NQR_line_MHz": 0.448}, "La2": {"Vzz_1e21_V_per_m2": null}, "Ir": {"Vzz_1e21_V_per_m2": -5.92, "asymmetry": 0.27, "isotope": "191Ir", "quadrupole_coupling_size_MHz": 117, "highest_NQR_line_MHz": 59.1}, "Pt": {"Vzz_1e21_V_per_m2": -6.85, "asymmetry": 0.01}, "Au1": {"Vzz_1e21_V_per_m2": 3.43, "asymmetry": 0.36, "Vzz_axis": "at 49° to its shortest bond (to La)", "isotope": "197Au", "quadrupole_coupling_size_MHz": 45.3, "highest_NQR_line_MHz": 23.1}, "Au2": {"Vzz_1e21_V_per_m2": 3.07, "asymmetry": 0.15, "Vzz_axis": "at 50° to its shortest bond (to La)", "isotope": "197Au", "quadrupole_coupling_size_MHz": 40.5, "highest_NQR_line_MHz": 20.4}}}, "ground_state": {"method": "r²SCAN", "program": "dft", "energy_above_hull_meV_per_atom": 32, "magnetic_order": "none"}, "notes_on_the_results": {"notes": ["In 10²¹ V/m², Vzz comes out as −0.32 (asymmetry 0.79) at La2. That isn't given as a value, since it changes much with the k-points.", "At Au1, a coarser mesh of k-points changes the gradient by 8%.", "At Au2, a coarser mesh of k-points changes the gradient by 6%.", "By Löwdin's projections in the DFT code, Au1's d orbitals hold 9.62 electrons, and dxy + dx²−y² − (dxz + dyz)/2 − dz² is +0.02, with z along the axis of Vzz; Au2's d orbitals hold 9.65 electrons, and dxy + dx²−y² − (dxz + dyz)/2 − dz² is +0.02, with z along the axis of Vzz. These counts move charge from anions to cations, so they compare only between sites with like neighbours, and to about 0.03 electron. A positive imbalance makes Vzz more positive, but uneven p orbitals, which aren't counted, often outweigh it.", "The gradient at Pt is what is left of large parts that cancel.", "The gradient at Au1 and Au2 is less sure than the known error says. Those of linear gold(I) were 11 to 38% too small, and those of square-planar gold(III) up to 1.9 mm/s off, most of all where the measured one is near zero.", "The gradient at Ir is less sure than the known error says.", "At La1, Ir and Pt, a coarser mesh of k-points may change the gradient by up to a quarter, or by 0.04 × 10²¹ V/m² where it is small."]}, "run_times": {"this_property": ["r²SCAN single point with electric field gradients (8 atoms, 1,760 k-points): 60 s on 16 vCPUs (Intel Xeon).", "r²SCAN single point with electric field gradients on a coarser k-mesh as a check (8 atoms, 864 k-points): 1.8 min on 4 vCPUs (Intel Xeon).", "r²SCAN single point (8 atoms, 384 k-points): 19 s on 16 vCPUs (AMD EPYC).", "Together these used 28 vCPU-minutes."]}}